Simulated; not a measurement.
{"material": "Sr(001) on Ti₂N(111) (anti-rutile structure)", "family": "metal films on conducting carbides and nitrides", "design": {"metal": "Sr(001)", "substrate": "Ti2N(111)"}, "interface": "Sr(001) on Ti₂N(111) (anti-rutile structure)", "metal_structure": "fcc", "model": "A clean film on a clean face, at 0 K. It is strained to a common cell with at least six of its atoms to a layer, and never to a smaller one or a multiple of that, even where the two lattices match, so it usually meets the face at many different sites. The work of adhesion is the work to part them, or twice the metal's surface energy if that is less. The contact angle follows from it by the Young–Dupré equation.", "method": "r²SCAN+rVV10 with PAW at 450 eV, in the DFT code. The learned potential PET-MAD searched for the face's reconstruction and the film's placing, and DFT relaxed the lowest that it found, with the ceramic's lower half held and the film's outer layers rigid. There is no dipole correction. Each material's crystal and surface energy, and an insulator's band edges, were calculated once beforehand, and aren't among this design's timed runs.", "check_against_measurements": {"summary": "The work of adhesion was compared with published wetting, mostly read at second hand (Samsonov 1980, Xiao 1996, Nicholas 1998, Frage 2002, and others). Nearly all is of liquid drops, whose works were divided by 0.78, the median ratio of the liquids' measured tensions to the calculated surface energies. Only six pairs on these crystals were scored, too few for a verdict. Changes between Ag, Cu, Co and Ni on TiN were 0.89 J/m² off, against 1.68 for predicting none. The one change of substrate was 2.7 J/m² off, against a single doubtful angle for Co on ZrN, so the least change is supported only for a change of metal. On TiN and TiC, Ag, Cu, Co and Sn came out 0.5 to 1.2 J/m² too high. Pairs that reacted in the laboratory or were disputed were left out, though some are allowed here, such as Co on TiC. The angle was not scored, and the height is unchecked. Those six are all on the rock salt structure. Two that were found later, Cu on Mo₂C and Ag on Ti₂SnC, were missed by 0.1 and 0.2 J/m². The second was calculated to wet fully, so its value is just twice silver's surface energy. The other structures are unchecked, as are films of Sb, Bi and compounds.", "properties": {"work of adhesion": {"bar": "missed, with an error in a change of 1.30 J/m² where at most 0.45 was allowed, on 4 independent changes where 8 were needed", "least_change_taken_as_resolved": "1.5 J/m²"}}}, "warnings": ["To fit the cell, the film is strained by over 7% in one direction, far more than a thick film would hold. The work to part is that strained film's, while the metal's surface energy, which sets the contact angle and caps the work of adhesion, is the unstrained one."], "work_of_adhesion_J_per_m2": 0.84, "work_to_part_J_per_m2": 1.23, "work_to_part_before_sides_relax_J_per_m2": 1.33, "work_to_part_by_PET_MAD_J_per_m2": 1.08, "given_back_as_sides_relax_J_per_m2": {"film": 0.04, "ceramic": 0.06}, "contact_angle_degrees": 0, "metal_surface_energy_J_per_m2": 0.42, "ceramic_surface_energy_mean_of_both_faces_J_per_m2": 2.54, "first_layer_above_highest_ceramic_atom_angstrom": 2.63, "first_layer_to_nearest_ceramic_atom": {"Sr–Ti": {"least_angstrom": 3.03, "mean_angstrom": 3.28, "film_atoms": 7, "film_atoms_near_the_least": 5, "near_means_within_angstrom": 0.35}, "Sr–N": {"least_angstrom": 2.69, "mean_angstrom": 3.22, "film_atoms": 7, "film_atoms_near_the_least": 5, "near_means_within_angstrom": 0.35}}, "in_the_top_angstrom_of_a_cell_of_the_bare_face": "2 N and 4 Ti", "area_angstrom2": 128.4, "film_principal_strains": [0.0741, -0.0718], "angle_as_laid_between_film_shortest_in_plane_bond_and_face_shortest_repeat_degrees": 22.9, "k_mesh": [5, 1, 1], "crystals": ["Ti₂N is indexed in P42/mnm, with a = 4.925 Å, c = 3.019 Å, as DFT relaxed it. It started from the Crystallography Open Database's entry 1100031, which PET-MAD relaxed first."], "structure_relaxed_by_PET_MAD": {"cell_angstrom": [[5.776, 0.0, 0.0], [0.533, 22.227, 0.0], [0.0, 0.0, 30.218]], "elements": ["Ti", "Ti", "Ti", "Ti", "Ti", "Ti", "Ti", "Ti", "Ti", "Ti", "Ti", "Ti", "N", "N", "N", "N", "Ti", "Ti", "Ti", "Ti", "N", "N", "N", "N", "Ti", "Ti", "Ti", "Ti", "N", "N", "N", "N", "Ti", "Ti", "Ti", "Ti", "Ti", "Ti", "Ti", "Ti", "Ti", "Ti", "Ti", "Ti", "N", "N", "N", "N", "Ti", "Ti", "Ti", "Ti", "Ti", "Ti", "Ti", "Ti", "Ti", "Ti", "Ti", "Ti", "N", "N", "N", "N", "Ti", "Ti", "Ti", "Ti", "N", "N", "N", "N", "Ti", "Ti", "Ti", "Ti", "Ti", "Ti", "Ti", "Ti", "Ti", "Ti", "Ti", "Ti", "N", "N", "N", "N", "Ti", "Ti", "Ti", "Ti", "N", "N", "N", "N", "Sr", "Sr", "Sr", "Sr", "Sr", "Sr", "Sr", "Sr", "Sr", "Sr", "Sr", "Sr", "Sr", "Sr", "Sr", "Sr", "Sr", "Sr", "Sr", "Sr", "Sr", "Sr", "Sr", "Sr", "Sr", "Sr", "Sr", "Sr"], "positions_angstrom": [[2.951, 2.21, 5.558], [4.528, 7.767, 5.558], [0.329, 13.324, 5.558], [1.907, 18.881, 5.558], [0.097, 2.614, 5.78], [1.674, 8.171, 5.78], [3.251, 13.728, 5.78], [4.829, 19.284, 5.78], [4.093, 4.924, 5.756], [5.67, 10.481, 5.756], [1.471, 16.038, 5.756], [3.049, 21.595, 5.756], [1.325, 1.003, 5.5], [2.902, 6.56, 5.5], [4.48, 12.117, 5.5], [6.057, 17.674, 5.5], [1.266, 5.348, 5.914], [2.843, 10.905, 5.914], [4.42, 16.462, 5.914], [5.998, 22.018, 5.914], [4.2, 3.179, 6.795], [5.777, 8.736, 6.795], [1.578, 14.293, 6.795], [3.155, 19.85, 6.795], [1.386, 1.049, 7.736], [2.963, 6.606, 7.736], [4.54, 12.163, 7.736], [6.118, 17.719, 7.736], [1.295, 5.35, 7.95], [2.872, 10.907, 7.95], [4.45, 16.464, 7.95], [6.027, 22.021, 7.95], [4.272, 1.461, 7.94], [5.849, 7.018, 7.94], [1.65, 12.575, 7.94], [3.227, 18.132, 7.94], [2.548, 3.717, 7.915], [4.126, 9.274, 7.915], [5.703, 14.831, 7.915], [1.504, 20.388, 7.915], [5.421, 4.132, 8.15], [1.222, 9.689, 8.15], [2.799, 15.246, 8.15], [4.377, 20.803, 8.15], [2.622, 1.981, 9.091], [4.199, 7.538, 9.091], [5.776, 13.095, 9.091], [1.577, 18.652, 9.091], [1.449, 5.348, 10.02], [3.02, 10.913, 10.013], [4.605, 16.421, 10.0], [6.199, 22.008, 10.022], [2.78, 0.367, 10.385], [4.348, 5.928, 10.402], [5.906, 11.482, 10.366], [1.711, 17.036, 10.367], [0.915, 2.49, 10.157], [2.48, 8.041, 10.146], [4.051, 13.606, 10.161], [5.616, 19.16, 10.107], [5.529, 4.2, 10.254], [1.312, 9.752, 10.221], [2.887, 15.301, 10.255], [4.473, 20.87, 10.232], [3.796, 3.069, 10.395], [5.349, 8.62, 10.413], [1.15, 14.185, 10.428], [2.699, 19.77, 10.401], [0.958, 0.87, 11.397], [2.499, 6.463, 11.393], [4.063, 12.005, 11.386], [5.645, 17.586, 11.329], [5.636, 4.131, 12.304], [1.429, 9.722, 12.213], [2.984, 15.268, 12.323], [4.579, 20.759, 12.25], [2.904, 4.824, 12.539], [4.5, 10.408, 12.579], [6.016, 15.998, 12.497], [1.928, 21.54, 12.671], [4.946, 1.33, 12.33], [0.688, 6.878, 12.339], [2.264, 12.456, 12.369], [3.794, 18.004, 12.134], [3.92, 3.079, 12.562], [5.505, 8.649, 12.635], [1.243, 14.224, 12.656], [2.833, 19.745, 12.622], [2.224, 1.996, 12.616], [3.736, 7.602, 12.684], [5.303, 13.127, 12.656], [1.054, 18.728, 12.648], [4.737, 5.835, 12.751], [0.545, 11.399, 12.691], [2.093, 16.982, 12.74], [3.244, 0.263, 12.76], [6.653, 14.923, 15.369], [9.543, 11.973, 15.59], [6.952, 8.853, 15.211], [5.192, 21.867, 15.224], [9.292, 18.073, 15.115], [4.915, 27.944, 15.445], [7.78, 24.922, 15.622], [9.25, 15.177, 18.614], [6.643, 11.995, 18.663], [4.058, 8.83, 18.577], [8.424, 21.523, 18.536], [6.022, 18.337, 18.484], [7.757, 27.943, 18.637], [5.126, 24.764, 18.681], [6.255, 15.187, 21.685], [9.48, 12.012, 21.685], [6.928, 8.836, 21.685], [5.582, 21.538, 21.685], [8.807, 18.362, 21.685], [4.91, 27.888, 21.685], [8.134, 24.713, 21.685], [9.144, 15.187, 24.718], [6.592, 12.012, 24.718], [4.04, 8.836, 24.718], [8.471, 21.538, 24.718], [5.919, 18.362, 24.718], [7.798, 27.888, 24.718], [5.246, 24.713, 24.718]]}, "structure_relaxed_by_DFT": {"cell_angstrom": [[5.776, 0.0, 0.0], [0.533, 22.227, 0.0], [0.0, 0.0, 30.218]], "elements": ["Ti", "Ti", "Ti", "Ti", "Ti", "Ti", "Ti", "Ti", "Ti", "Ti", "Ti", "Ti", "N", "N", "N", "N", "Ti", "Ti", "Ti", "Ti", "N", "N", "N", "N", "Ti", "Ti", "Ti", "Ti", "N", "N", "N", "N", "Ti", "Ti", "Ti", "Ti", "Ti", "Ti", "Ti", "Ti", "Ti", "Ti", "Ti", "Ti", "N", "N", "N", "N", "Ti", "Ti", "Ti", "Ti", "Ti", "Ti", "Ti", "Ti", "Ti", "Ti", "Ti", "Ti", "N", "N", "N", "N", "Ti", "Ti", "Ti", "Ti", "N", "N", "N", "N", "Ti", "Ti", "Ti", "Ti", "Ti", "Ti", "Ti", "Ti", "Ti", "Ti", "Ti", "Ti", "N", "N", "N", "N", "Ti", "Ti", "Ti", "Ti", "N", "N", "N", "N", "Sr", "Sr", "Sr", "Sr", "Sr", "Sr", "Sr", "Sr", "Sr", "Sr", "Sr", "Sr", "Sr", "Sr", "Sr", "Sr", "Sr", "Sr", "Sr", "Sr", "Sr", "Sr", "Sr", "Sr", "Sr", "Sr", "Sr", "Sr"], "positions_angstrom": [[2.951, 2.21, 5.558], [4.528, 7.767, 5.558], [0.329, 13.324, 5.558], [1.907, 18.881, 5.558], [0.097, 2.614, 5.78], [1.674, 8.171, 5.78], [3.251, 13.728, 5.78], [4.829, 19.284, 5.78], [4.093, 4.924, 5.756], [5.67, 10.481, 5.756], [1.471, 16.038, 5.756], [3.049, 21.595, 5.756], [1.325, 1.003, 5.5], [2.902, 6.56, 5.5], [4.48, 12.117, 5.5], [6.057, 17.674, 5.5], [1.266, 5.348, 5.914], [2.843, 10.905, 5.914], [4.42, 16.462, 5.914], [5.998, 22.018, 5.914], [4.2, 3.179, 6.795], [5.777, 8.736, 6.795], [1.578, 14.293, 6.795], [3.155, 19.85, 6.795], [1.386, 1.049, 7.736], [2.963, 6.606, 7.736], [4.54, 12.163, 7.736], [6.118, 17.719, 7.736], [1.295, 5.35, 7.95], [2.872, 10.907, 7.95], [4.45, 16.464, 7.95], [6.027, 22.021, 7.95], [4.272, 1.461, 7.94], [5.849, 7.018, 7.94], [1.65, 12.575, 7.94], [3.227, 18.132, 7.94], [2.548, 3.717, 7.915], [4.126, 9.274, 7.915], [5.703, 14.831, 7.915], [1.504, 20.388, 7.915], [5.421, 4.132, 8.15], [1.222, 9.689, 8.15], [2.799, 15.246, 8.15], [4.377, 20.803, 8.15], [2.622, 1.981, 9.091], [4.199, 7.538, 9.091], [5.776, 13.095, 9.091], [1.577, 18.652, 9.091], [1.426, 5.356, 10.024], [3.005, 10.917, 10.012], [4.578, 16.448, 10.003], [6.173, 22.02, 10.016], [2.736, 0.322, 10.329], [4.309, 5.883, 10.361], [5.874, 11.433, 10.327], [1.685, 16.996, 10.332], [0.922, 2.481, 10.166], [2.493, 8.031, 10.155], [4.068, 13.602, 10.173], [5.63, 19.154, 10.121], [5.518, 4.186, 10.237], [1.311, 9.733, 10.202], [2.886, 15.293, 10.249], [4.468, 20.857, 10.215], [3.811, 3.018, 10.381], [5.371, 8.568, 10.408], [1.176, 14.137, 10.415], [2.734, 19.71, 10.402], [0.957, 0.85, 11.395], [2.518, 6.441, 11.398], [4.078, 11.983, 11.377], [5.668, 17.565, 11.346], [5.616, 4.094, 12.278], [1.427, 9.672, 12.197], [2.99, 15.227, 12.314], [4.574, 20.744, 12.229], [2.88, 4.768, 12.512], [4.483, 10.352, 12.544], [6.017, 15.92, 12.456], [1.906, 21.48, 12.63], [4.941, 1.302, 12.341], [0.712, 6.852, 12.351], [2.281, 12.412, 12.357], [3.818, 17.974, 12.19], [3.899, 3.034, 12.56], [5.505, 8.597, 12.648], [1.24, 14.162, 12.67], [2.831, 19.697, 12.638], [2.201, 1.937, 12.607], [3.74, 7.54, 12.669], [5.308, 13.055, 12.642], [1.058, 18.651, 12.664], [4.726, 5.788, 12.79], [0.539, 11.35, 12.661], [2.086, 16.929, 12.756], [3.226, 0.227, 12.782], [6.509, 14.979, 15.417], [9.452, 11.971, 15.647], [6.924, 8.827, 15.274], [5.248, 21.779, 15.291], [9.167, 18.113, 15.182], [4.943, 27.847, 15.456], [7.837, 24.884, 15.694], [9.217, 15.176, 18.612], [6.612, 11.996, 18.653], [4.071, 8.81, 18.544], [8.409, 21.543, 18.532], [6.029, 18.314, 18.446], [7.763, 27.946, 18.641], [5.141, 24.76, 18.684], [6.258, 15.193, 21.671], [9.483, 12.018, 21.671], [6.931, 8.843, 21.671], [5.586, 21.544, 21.671], [8.81, 18.369, 21.671], [4.913, 27.895, 21.671], [8.137, 24.719, 21.671], [9.147, 15.193, 24.704], [6.595, 12.018, 24.704], [4.043, 8.843, 24.704], [8.474, 21.544, 24.704], [5.922, 18.369, 24.704], [7.801, 27.895, 24.704], [5.249, 24.719, 24.704]]}, "work_of_adhesion_is_capped": "The calculated work to part is larger than the metal's own work of cohesion, so the work of adhesion is the latter. The work to part is the interface's, and a margin of under about 0.1 J/m² doesn't settle which would break first.", "run_times": ["search of a film's placings with PET-MAD (124 atoms): 104 s on 16 vCPUs (AMD EPYC).", "r²SCAN+rVV10 relaxation of a slab, 5 runs (28 to 124 atoms): 25 to 370 s each on 16 vCPUs (AMD EPYC, Intel Xeon)."]}